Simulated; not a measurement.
{"formula": "FeCo3Ga2", "space_group": "P-3m1", "property": "surface energy and work function", "of": {"face": "(1 0 -1 0)", "termination": "FeCo2Ga, with Co2Ga2 at 1.16 Å beneath it as cut"}, "method": {"name": "r²SCAN on a slab", "program": "dft", "known_error": "In our r²SCAN tests on four faces of Fe and Ni, work functions were 0.25 to 1.0 eV too low, and Fe's mean surface energy matched measurement; other magnets' are untested."}, "notes": ["The slab was started in the crystal's magnetic order, and no other was tried at the face.", "The surface stress is rough: in our test on one face of a metal, it went from 0.8 to 1.9 N/m with the mesh and the thickness.", "The moments are sizes, for each element's outermost atoms, however deep those lie. Each is within a sphere whose radius is about 0.4 of its atom's shortest bond, so a change in that bond at the face changes the value by that alone.", "The slab is bare and stoichiometric. A learned potential (PET-OMat) chose its cut and starting positions, from which r²SCAN relaxed it. A reconstruction may have been missed, and no other thickness was tried.", "The remaining notes are on the crystal's structure and ground state.", "r²SCAN puts the magnetic metals Cr, Fe and Co too low in energy beside many of their compounds, so one that has been made can seem unstable, most of all where that element is among its competing phases.", "r²SCAN can give a metal moments that are too large, or that the real one lacks, and can choose the wrong order."], "caution": "The crystal's structure or ground state is in some doubt; see the notes after the results.", "values": {"surface_energy_J_per_m2": 2.34, "work_function_eV": 4.43, "tensile_surface_stress_averaged_over_directions_N_per_m": 1.5, "outer_atoms_move_out_from_slab_middle_A": {"Fe": -0.11, "Co": -0.12, "Ga": 0.03}, "moment_within_spheres_of_topmost_atoms_μB": {"Fe": 3.11, "Co": 1.63}, "their_moment_within_spheres_in_the_crystal_μB": {"Fe": 2.99, "Co": {"least": 0.88, "greatest": 1.4}}}, "structure": {"cell": {"a": 4.02, "c": 9.912}, "sites": [["Fe", "2d", "1/3", "2/3", 0.1647], ["Co", "2c", 0, 0, 0.2497], ["Co", "2d", "1/3", "2/3", 0.4172], ["Co", "2d", "1/3", "2/3", 0.9169], ["Ga", "1a", 0, 0, 0], ["Ga", "1b", 0, 0, 0.5], ["Ga", "2d", "1/3", "2/3", 0.6724]], "relaxed_in": "r²SCAN", "starting_structure": "a guess, made by putting other elements into another crystal's structure, and relaxing or resizing it with learned potentials", "slab": {"atoms": 72, "thickness_A": 10.4, "surface_cell": {"a": 4.02, "b": 19.82, "gamma": 90.0}}}, "ground_state": {"method": "r²SCAN", "program": "dft", "energy_above_hull_meV_per_atom": 8, "magnetic_order": "antiferromagnetic"}, "notes_on_the_results": {"notes": ["The cut breaks 25.1 Co–Ga (2.45 to 2.49 Å), 20.1 Co–Co (2.84 to 2.85 Å), 15.1 Fe–Co (2.46 to 2.47 Å), 15.1 Fe–Ga (2.83 to 2.84 Å) and 5.0 Ga–Ga (2.88 Å) bonds per nm², for the two new faces together.", "Another cut of this face gives 2.28 J/m², as the mean of its two sides.", "The remaining notes are on the crystal's structure and ground state.", "Learned potentials relaxed some other structures of this formula and put them higher, and DFT didn't calculate them, so one may still be lower."]}, "run_times": {"this_property": ["The learned potential PET-OMat, first guess at the structure, which DFT may not use (24 atoms): 10 s on 4 vCPUs (AMD EPYC).", "The learned potential PET-OMat, screening and relaxations of candidate slabs, 3 runs (at most 96 atoms): from 24 s (1 face) to 2.3 min (6 faces) on 16 vCPUs (AMD EPYC), summing to 3.8 min.", "r²SCAN relaxation in a fixed cell, 7 runs (spin-polarised, cell with vacuum): from 46 s (24 atoms, 81 k-points, 5 steps) to 18 min (96 atoms, 18 k-points, 7 steps) on 16 vCPUs (AMD EPYC), summing to 52 min.", "r²SCAN single point, 11 runs (spin-polarised): from 39 s (24 atoms, 784 k-points) to 23 min (96 atoms, 42 k-points, cell with vacuum) on 16 vCPUs (AMD EPYC), summing to 75 min.", "Together these used 35 vCPU-hours.", "These runs were for 7 cuts of its faces together."]}}